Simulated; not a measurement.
{"formula": "ScRhTe", "space_group": "F-43m", "property": "effective masses", "method": {"name": "r²SCAN without spin–orbit coupling or phonons, as the bare bands' conductivity masses, averaged over each edge's carriers at 300 K", "program": "The DFT code and BoltzTraP2 26.3.1", "known_error": "We have no test on the edges of a gap that may lie between d levels, whose masses depend strongly on the functional."}, "notes": ["The distance to the next band is the least at one k-point, among the states within 0.1 eV of the edge.", "Spin–orbit coupling on its heavy atoms can change the masses markedly.", "Spin–orbit coupling splits a degenerate valence top, and in our tests on nine cubic crystals made the holes' density-of-states mass 1.8 times lighter."], "caution": "The crystal's structure or ground state is in some doubt; see the notes after the results.", "values": {"electron_mass_mₑ": 0.57, "electron_density_of_states_mass_mₑ": 1.7, "effective_density_of_conduction_states_at_300_K_per_cm3": 5.3e+19, "conduction_bottom_at": "Γ", "distance_to_the_next_conduction_band_eV": 0.53, "hole_mass_mₑ": 0.31, "hole_density_of_states_mass_mₑ": 0.96, "effective_density_of_valence_states_at_300_K_per_cm3": 2.4e+19, "valence_top_at": "Γ", "distance_to_the_next_valence_band_eV": 0.0}, "structure": {"cell": {"a": 6.276}, "sites": [["Sc", "4a", 0, 0, 0], ["Rh", "4c", 0.25, 0.25, 0.25], ["Te", "4b", 0.5, 0.5, 0.5]], "relaxed_in": "r²SCAN", "starting_structure": "a calculated one from the Materials Project"}, "ground_state": {"method": "r²SCAN", "program": "dft", "energy_above_hull_meV_per_atom": 0, "magnetic_order": "none"}, "notes_on_the_results": {"notes": ["Three bands meet at the valence top.", "The remaining notes are on the crystal's structure and ground state.", "Without spin–orbit coupling, a narrow gap in r²SCAN of a compound of Sb, Te, Hg or Tl can be too wide as well as too narrow."]}, "run_times": {"this_property": ["r²SCAN single point with band energies, 7 runs (3 atoms, 7×7×7 k-mesh): from 6 s (bands at 1 k-point) to 12 s (bands at 194 k-points) on 4 vCPUs (AMD EPYC), summing to 62 s.", "BoltzTraP2, band interpolation and Boltzmann transport (3 atoms, 4 bands, 580 irreducible k-points): 49 s on 4 vCPUs (AMD EPYC).", "Together these used 7.4 vCPU-minutes."]}}